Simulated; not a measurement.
{"formula": "Hf3TiO8", "space_group": "I-42m", "property": "point defect", "of": {"defect": "Cl on O's site", "site": ["O", "8i", 0.2238, 0.2238, 0.4084]}, "method": {"name": "HSE06 supercell at one k-point, with the atoms held where r²SCAN left them after a search in PBEsol, and corrected for its size", "program": "VASP 6.6.1, with our DFT code for the band gap and the permittivities, and pydefect 0.10.1 for the correction", "known_error": "Twenty donors' levels were 0.13 eV from measured ones on average, but the eight deeper than 0.1 eV were 0.3 off and the worst 1.2."}, "notes": ["Charges from +1 to −1 were calculated, in a supercell of 60 atoms whose images lie 9.5 Å apart. There, at one mean-value k-point, away from Γ, VASP relaxed nine defect structures with PBEsol, and then, with r²SCAN, the best at each charge that the defect held. A relaxation stops, often at its first step in the second functional, once it is predicted to gain under 4 meV more in the first or 8 meV in the second, and that gain is counted. One that runs out of steps may have up to 50 meV left. The size correction (after Kumagai and Oba) uses a static permittivity of 17 to 56 by axis. Of two sites it is on the one that is lowest at a charge of +1, by 0.66 eV in PBEsol. Its other charges were started only there, and on another site its levels may differ.", "Only the nearest neighbours are listed, so longer bonds may be left out.", "In such a compound of Ti, HSE06's gap may be too wide as well as too narrow, and the levels' depths err with it.", "The remaining notes are on the crystal's structure and ground state.", "In a wide-gap oxide of Ti, V, Nb, Ta, Mo or W, the gap in r²SCAN is typically 0 to 15% below the measured edge of absorption, by our tests."], "caution": "Some of these results are doubtful; see the notes after them.", "values": {"host_band_gap_eV": 5.16, "stable_charges": [1, 0], "transition_levels": [{"charges": "+1/0", "above_valence_band_eV": 4.41, "below_conduction_band_eV": 0.75}]}, "structure": {"cell": {"a": 5.012, "c": 10.408}, "sites": [["Hf", "2a", 0, 0, 0], ["Hf", "4d", 0, 0.5, 0.25], ["Ti", "2b", 0, 0, 0.5], ["O", "8i", 0.208, 0.208, 0.1572], ["O", "8i", 0.2238, 0.2238, 0.4084]], "relaxed_in": "r²SCAN", "starting_structure": "an ordered model of a disordered alloy, made by putting other elements into a structure from the Materials Project or the Crystallography Open Database and relaxing it with the learned potential PET-OMat"}, "ground_state": {"method": "r²SCAN", "program": "our DFT code", "energy_above_hull_meV_per_atom": 35, "magnetic_order": "none"}, "repeats": [{"of": "the study of a defect in HSE06", "report": ["Our DFT code repeated one HSE06 run for each charge that counts, on the structure that was picked from VASP's runs, with its own PAW files. Counting from the valence-band top, it has (+1/0) at 4.55 eV (4.41 eV). VASP's values are in brackets. The gap, the step from the supercell's k-point to the true valence-band top and the permittivity weren't repeated. Our DFT code's orbitals weren't examined, so VASP's runs decide which states count.", "VASP finds no acceptor level, and the states that our DFT code repeated give none."], "run_times": {"this_calculation": ["Our DFT code, HSE06 single point, 3 runs (60 atoms, 1 k-point): from 35 s to 2.1 min (spin-polarised) on 16 vCPUs (AMD EPYC), summing to 3.3 min.", "pydefect, finite-size charge corrections: 3 s on 4 vCPUs (AMD EPYC).", "Our DFT code, r²SCAN single point with band energies (12 atoms, 147 k-points, bands at 26 k-points): 18 s on 4 vCPUs (AMD EPYC).", "Together these used 54 vCPU-minutes."]}}], "notes_on_the_results": {"notes": ["VASP then ran HSE06 on two of the defect's structures and on the perfect cell, with the atoms held. Those are the states that were stable in r²SCAN or might become so, and the hybrid hasn't tested any other charge. The valence-band top is the perfect cell's highest level, moved by r²SCAN's step from its k-point to the true top, and the gap of 5.2 eV is HSE06's by our DFT code. These values leave out spin–orbit coupling, which hardly changes the ground state's gap.", "As the Fermi level rises through the gap, the defect's charge goes from +1 to 0. (+1/0) lies 4.41 eV above the valence-band top and 0.75 eV below the conduction-band bottom. No negative state was found to be stable in the gap.", "Counting from the valence-band top, the study from r²SCAN's energies, in the same gap, has (+1/0) at 4.29 eV.", "At a charge of +1, it has 1 Ti at 2.34 Å, 3 Hf at 2.52 to 2.65 Å and 7 O at 2.68 to 2.85 Å, where O had 1 Ti at 1.85 Å, 3 Hf at 2.18 to 2.43 Å and 7 O at 2.54 to 2.94 Å, and one Ti atom has moved 0.7 Å away from the defect's site. At a charge of 0, with one unpaired electron and 88% of the atoms' spin on one Ti, it has 1 Ti at 2.32 Å, 3 Hf at 2.52 to 2.65 Å and 6 O at 2.69 to 2.74 Å, where O had 1 Ti at 1.85 Å, 3 Hf at 2.18 to 2.43 Å and 6 O at 2.54 to 2.70 Å.", "At a charge of 0, HSE06 leaves a force of 1.6 eV/Å, net of any in the perfect cell, on an atom, so that state might gain up to some tenths of an eV by relaxing."]}, "run_times": {"this_property": ["Our DFT code, HSE06 single point with band energies (12 atoms, 75 k-points, bands at 5 k-points): 58 s on 16 vCPUs (AMD EPYC).", "Our DFT code, r²SCAN single point with band energies (12 atoms, 147 k-points, bands at 4 k-points): 11 s on 4 vCPUs (AMD EPYC).", "Our DFT code, r²SCAN DFPT Γ-point phonons, permittivity and Born charges with their ground state (12 atoms, 75 k-points, 75-point k-mesh for the density and further k-points of its own for the field's response): 20 s on 16 vCPUs (AMD EPYC).", "Our DFT code, r²SCAN DFPT Γ-point phonons with their ground state (12 atoms, 288 k-points): 49 s on 16 vCPUs (AMD EPYC).", "pydefect, finite-size charge corrections, 10 runs: 1 to 2 s each on 4 vCPUs, summing to 19 s.", "Its runs, timed or not, include those on the perfect crystal, and the semilocal search for the defect's structures."]}}